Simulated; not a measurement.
{"what": "The least recoil energy that knocks SiCl off a surface, as in sputtering and in the ion step of plasma atomic layer etching", "surface": "bare Si(100), with buckled dimers (p(2×2)), then modified (added Cl: 2 in the cell, or 1.7 per nm²)", "kick": "It's given to the group SiCl, led by its Si, along the outward normal. All its atoms get the same velocity, whereas a real collision usually hits one. Of a recoil of the Si alone, only 44% would be the motion of the group as a whole, so its threshold could be quite different.", "series": "Other records change the material, its ending, the modifier, its coverage, the kicked atoms or the angle.", "method": "Born–Oppenheimer molecular dynamics in plane-wave PAW DFT, with r²SCAN in VASP, a cutoff of 400 eV and no dipole correction. It has a shifted 2×2 mesh, Gaussian smearing of 0.08 eV, whose free energy it follows, and the PAW files Cl, H and Si.", "search": "The kicked atoms are given one common velocity, and the rest start still, at 0 K. Velocity Verlet moves them on VASP's forces, with no thermostat and a time step that keeps each move under about 0.1 Å. As bonds stretch, the electrons are solved again from spin-polarised starts, and a lower state is taken. A trial near the threshold then goes back to about where that state became the lower. The energy that it still gains is added to the outward motion of the kicked atoms and their ligands. A trial ends once the leading atom has turned back, or has come clear, with whatever it carries, by 2.5 Å more than the covalent radii's sum and at least 4 Å, or by 0.8 Å less once it's over the whole slab and pulled by under 0.2 eV/Å. One that does neither in 1.6 ps or 700 steps, or that nears the slab's next image, counts as not leaving. One that is clear counts as leaving if it has energy to spare. That is its kinetic energy along the normal, less the binding that remains and the numerical drift of the total energy, of which a hot molecule, or one with atoms that weren't kicked, is charged only its rise's share. The binding comes from the slab and the fragment calculated apart, each neutral and as it stands. Kicks are tried until one that takes it off and one that doesn't lie within 6%. That assumes that a stronger kick never does less, which can fail where the atom runs into others or can take them with it. Where that seemed likely, a weaker kick was tried too.", "limits": "This is one site and one direction, and counts only the first flight. What leaves is taken to be neutral, and the electrons stay in their lowest state that was found. Their total spin is free to change, which a real flight may be too quick for, and would then cost more. There are no vibrations, which would spread the threshold, and no spin–orbit coupling, which would lower it for a heavy open-shell atom. It isn't the ion energy at which sputtering begins, since an ion passes on only part of its energy, and that has to be turned outwards.", "check_against_measurements": "Three thresholds in r²SCAN were checked against electron-beam damage. A threshold's largest part is the energy to free an atom, which was checked by 24 elements' cohesive energies, without zero-point or spin–orbit terms. In r²SCAN those are a mean of 0.36 eV (6%) off, and the differences between elements 0.51 eV (25%), of which 94% have the right sign. The three thresholds meet the marks that were set beforehand, but those differences miss theirs, of 20%, so a comparison between elemental solids is rough. Si's own cohesive energy is 4.67 eV, 0.2% over its sublimation enthalpy at 298 K (CODATA, 1989). Its bonds to other elements weren't checked.", "slab": "Cl₂H₁₆Si₅₆, over 118 Å². The slab was cut from the bulk crystal, with 7 atomic layers and an H-capped back. The lowest 2 layers and their H are held. Of the surface before its modification: The p(2×2) buckling stands in for the real face's closely related c(4×2). The modified layer is the lowest, in r²SCAN+rVV10 in our DFT code, of those that learned potentials proposed after 4,240 trial structures. A plasma leaves a layer that is less ordered, and often thicker. Its lattice is r²SCAN+rVV10's, from our DFT code. Its free atoms were relaxed in r²SCAN in VASP, to a largest force of 0.03 eV/Å.", "threshold_in_r²SCAN": {"eV": 8.98, "between_eV": [8.725, 9.227], "found": "as the middle of those two kicks, to within 2.8%", "the_Si_leaves_just_above_it_as": "SiCl", "ratio_to_the_frozen_removal_energy": 1.49, "note": "After a kick of 8.725 eV, SiCl turns back, with any bonds to the slab stretched far or broken. It then still has 0.6 eV of sideways motion, and wasn't followed further, so it might bounce off, and a kick under this threshold remove it in the end."}, "the_kicked_atoms": {"about": "In r²SCAN, before the kick. Bonds are judged by distance, up to 1.25 times the covalent radii's sum, but none is counted between a compound's cations, and only one for an H on a non-metal. Bader's charges scatter by about 0.1 e between like atoms, and divide a bond between the host's own atoms unreliably.", "kicked_mass_Da": 63.5, "depth_of_the_Si_under_the_highest_atom_Å": 1.93, "bonds_to_the_rest_Å": {"Si–Si": [2.36, 2.36, 2.42]}, "bonds_within_the_group_Å": {"Si–Cl": [2.07]}, "Bader_charges_e": {"the_kicked_Si": 0.75, "the_whole_group": 0.0, "mean_of_the_atoms_that_hold_it": {"Si": 0.19}}, "the_slab's_gap_on_these_k_points_eV": 0.63}, "frozen_removal_energy": {"about": "The energy to take the kicked atoms far away with every atom frozen, theirs and the slab's, as single points on the r²SCAN structure. The slab and the free atoms are each neutral, and each the lowest that a few starting spins led to. The other methods start from r²SCAN's electronic states, and only rVV10 has long-range dispersion. Nothing relaxes, so it's more than a desorption energy.", "eV": {"r²SCAN": 6.02, "r²SCAN+rVV10": 6.24, "PBEsol": 5.87, "RPBE": 5.16, "HSE06": 6.2}, "the_methods": "agree that it costs energy", "spread_eV": 1.08, "spread_%_of_r²SCAN's": 17.9, "moments_in_r²SCAN_μB": {"free SiCl": 1, "the slab that is left": 0.0}, "note": "A level of the slab's is partly filled, by the smearing or at only some k-points, so its moment isn't an isolated vacancy's."}, "trials_in_r²SCAN": [{"kick_eV": 8.725, "outcome": "the Si turned back, while still moving fast sideways", "after_fs": 340, "steps_calculated": 102, "highest_rise_of_the_group's_centre_Å": 4.0, "gained_by_changes_of_spin_state_eV": 0.02, "drift_of_the_total_energy_%_of_the_kick": 2.0}, {"kick_eV": 9.227, "outcome": "SiCl leaves", "after_fs": 160, "steps_calculated": 59, "highest_rise_of_the_group's_centre_Å": 4.07, "kinetic_energy_along_the_normal_eV": 0.55, "binding_that_remains_eV": 0.15, "spare_eV": 0.35, "gained_by_changes_of_spin_state_eV": 0.02, "drift_of_the_total_energy_%_of_the_kick": 0.8}, {"kick_eV": 9.757, "outcome": "SiCl leaves", "after_fs": 119, "steps_calculated": 62, "highest_rise_of_the_group's_centre_Å": 3.99, "kinetic_energy_along_the_normal_eV": 1.89, "binding_that_remains_eV": 0.11, "spare_eV": 1.74, "gained_by_changes_of_spin_state_eV": 0.04, "drift_of_the_total_energy_%_of_the_kick": 0.6}, {"kick_eV": 10.91, "outcome": "SiCl leaves", "after_fs": 84, "steps_calculated": 52, "highest_rise_of_the_group's_centre_Å": 3.47, "kinetic_energy_along_the_normal_eV": 3.62, "binding_that_remains_eV": 0.24, "spare_eV": 3.33, "gained_by_changes_of_spin_state_eV": 0.01, "drift_of_the_total_energy_%_of_the_kick": 0.4}], "the_slowest_flight_that_left": {"about": "In r²SCAN, after the kick of 9.227 eV. The rise, the kinetic energy and the pull are along the normal, for the centre of mass of the kicked atoms with any ligands that hung on them, less any that have broken away. Their moment is that within the PAW spheres, which hold only part of it.", "columns": ["fs", "rise_Å", "kinetic_energy_eV", "the_cell's_potential_energy_eV", "pull_back_eV_per_Å", "moment_μB"], "rows": [[9.84, 0.51, 8.28, 0.92, 3.36, 0.0], [20.49, 1.01, 6.23, 2.71, 4.52, 0.0], [34.32, 1.55, 3.99, 4.55, 3.18, 0.0], [50.8, 2.07, 2.78, 5.56, 1.89, 0.0], [68.78, 2.55, 1.9, 6.22, 1.81, 0.01], [90.39, 3.01, 1.17, 6.38, 1.27, 0.07], [122.9, 3.55, 0.73, 6.88, 0.54, 0.24], [157.04, 4.02, 0.56, 7.11, 0.22, 0.29]], "hardest_pull_eV_per_Å": 4.54, "at_a_rise_of_Å": 1.09, "as_SiCl_comes_clear": {"angle_from_the_normal_deg": 28, "kinetic_energy_of_its_sideways_motion_eV": 0.16, "kinetic_energy_of_its_rotation_and_vibration_eV": 0.54, "kinetic_energy_of_the_slab_eV": 1.05, "largest_move_of_an_atom_of_the_slab_Å": 1.3}}, "tests_of_the_method": {"The frozen removal energy in r²SCAN on a Γ-centred 3×3 mesh": {"eV": 6.03, "difference_eV": 0.01, "difference_%": 0.2}, "The frozen removal energy in r²SCAN with harder or semicore PAW files at 600 eV": {"eV": 6.02, "difference_eV": 0.0, "difference_%": 0.1}}, "structure": {"about": "In Å, with atoms counted from 0.", "cell": [[10.872, 0.0, 0.0], [0.0, 10.872, 0.0], [0.0, 0.0, 24.9]], "symbols": ["Si", "Si", "Si", "Si", "Si", "Si", "Si", "Si", "Si", "Si", "Si", "Si", "Si", "Si", "Si", "Si", "H", "H", "H", "H", "H", "H", "H", "H", "H", "H", "H", "H", "H", "H", "H", "H", "Si", "Si", "Si", "Si", "Si", "Si", "Si", "Si", "Si", "Si", "Si", "Si", "Si", "Si", "Si", "Si", "Si", "Si", "Si", "Si", "Si", "Si", "Si", "Si", "Si", "Si", "Si", "Si", "Si", "Si", "Si", "Si", "Si", "Si", "Si", "Si", "Si", "Si", "Si", "Si", "Cl", "Cl"], "positions": [[5.436, 5.436, 2.928], [8.154, 8.154, 2.928], [5.436, 0.0, 2.928], [8.154, 2.718, 2.928], [0.0, 5.436, 2.928], [2.718, 8.154, 2.928], [0.0, 0.0, 2.928], [2.718, 2.718, 2.928], [9.513, 6.795, 4.287], [1.359, 9.513, 4.287], [9.513, 1.359, 4.287], [1.359, 4.077, 4.287], [4.077, 6.795, 4.287], [6.795, 9.513, 4.287], [4.077, 1.359, 4.287], [6.795, 4.077, 4.287], [4.622, 4.638, 2.007], [6.25, 6.233, 2.007], [7.356, 7.339, 2.007], [8.951, 8.968, 2.007], [4.644, 10.056, 2.0], [6.227, 0.815, 2.0], [7.338, 1.927, 2.0], [8.969, 3.509, 2.0], [0.791, 6.251, 2.0], [10.08, 4.62, 2.0], [3.533, 8.945, 2.0], [1.903, 7.362, 2.0], [0.814, 0.798, 2.007], [10.057, 10.074, 2.007], [1.92, 1.904, 2.007], [3.515, 3.532, 2.007], [8.161, 5.429, 5.647], [0.041, 8.118, 5.645], [8.144, 0.01, 5.647], [10.828, 2.762, 5.638], [2.708, 5.446, 5.647], [5.391, 8.199, 5.642], [2.738, 10.852, 5.64], [5.472, 2.677, 5.645], [1.384, 6.784, 7.092], [4.063, 9.526, 7.107], [1.344, 1.373, 6.881], [4.089, 4.055, 6.919], [6.77, 6.82, 6.908], [9.534, 9.5, 6.918], [6.805, 1.334, 7.092], [9.494, 4.096, 7.094], [-0.007, 5.453, 8.489], [2.719, 8.148, 8.516], [0.04, -0.01, 8.221], [2.728, 2.678, 8.221], [5.436, 5.436, 8.241], [8.153, 8.153, 8.242], [5.441, 10.87, 8.516], [8.137, 2.725, 8.489], [4.234, 6.801, 9.781], [6.788, 9.355, 9.781], [4.044, 1.479, 9.753], [6.648, 4.075, 9.771], [9.516, 6.942, 9.772], [1.239, 9.545, 9.753], [9.604, 1.307, 9.708], [1.41, 3.985, 9.708], [3.478, 4.722, 10.5], [5.886, 7.703, 11.237], [2.262, 0.456, 10.91], [5.003, 3.12, 11.199], [7.458, 6.133, 10.508], [10.471, 8.587, 11.2], [8.867, 10.11, 10.5], [0.554, 2.163, 10.933], [0.022, 2.698, 12.862], [2.754, -0.036, 12.862]], "held_atoms": [0, 1, 2, 3, 4, 5, 6, 7, 8, 9, 10, 11, 12, 13, 14, 15, 16, 17, 18, 19, 20, 21, 22, 23, 24, 25, 26, 27, 28, 29, 30, 31], "kicked_atoms": [71, 72], "direction_of_the_kick": [0, 0, 1], "moves_of_over_0.2_Å_by_the_end_of_the_trial_at_9.227_eV": {"Si 49": [-0.02, 0.12, 0.18], "Si 50": [0.01, 0.03, 0.39], "Si 51": [-0.02, -0.01, 0.39], "Si 54": [-0.12, 0.02, 0.18], "Si 58": [-0.2, -0.32, 0.44], "Si 61": [0.32, 0.19, 0.44], "Si 62": [0.24, 0.43, 0.19], "Si 63": [-0.44, -0.24, 0.19], "Si 64": [-0.47, 0.06, 0.11], "Si 66": [0.11, -0.11, 1.04], "Si 67": [-0.33, 0.17, -0.53], "Si 69": [-0.17, 0.33, -0.54], "Si 70": [-0.07, 0.47, 0.11], "Si 71": [-0.39, 0.4, 4.14], "Cl 72": [1.0, -1.0, 4.01], "Cl 73": [0.9, -0.9, 0.23]}}, "run_times": ["r²SCAN relaxation in VASP (74 atoms): 147 s on 32 vCPUs (AMD EPYC).", "single point in VASP (r²SCAN), 9 runs (72 to 74 atoms): 45 to 898 s each on 32 vCPUs (AMD EPYC, Intel Xeon).", "single points of a free atom or molecule in VASP, in several spin states (r²SCAN), 5 runs (2 atoms): 33 to 101 s each on 16 vCPUs (AMD EPYC, Intel Xeon).", "a leg of a r²SCAN trajectory in VASP, 9 runs (74 atoms): 870 to 4,763 s each on 32 vCPUs (AMD EPYC, Intel Xeon).", "single points in VASP (r²SCAN, r²SCAN+rVV10, PBEsol, RPBE), 2 runs (72 to 74 atoms): 113 to 232 s each on 32 vCPUs (AMD EPYC).", "single points of a free atom or molecule in VASP, in several spin states (r²SCAN, r²SCAN+rVV10, PBEsol, RPBE) (2 atoms): 62 s on 16 vCPUs (AMD EPYC).", "r²SCAN single point in VASP, with Bader's charges by critic2 (74 atoms): 107 s on 32 vCPUs (AMD EPYC).", "single points in VASP (r²SCAN, HSE06), 2 runs (72 to 74 atoms): 560 to 1,089 s each on 32 vCPUs (AMD EPYC).", "single points of a free atom or molecule in VASP, in several spin states (r²SCAN, HSE06) (2 atoms): 55 s on 16 vCPUs (AMD EPYC)."]}